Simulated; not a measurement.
{"formula": "C20H28N2O10", "space_group": "P-1", "property": "orbital make-up of the electronic states", "method": {"name": "r²SCAN+rVV10, with Löwdin's projections of the states", "program": "our DFT code", "known_error": "In our tests on 61 crystals, our DFT code and VASP agreed within 0.05 eV on a centre and 1 point on a share nine times in ten, but another choice of orbitals often changes a share by 10 to 60% of itself, and typically moves a centre by 0.1 eV, or by 0.3 for an early metal's d and 0.7 for a metal's p."}, "notes": ["Our DFT code projects the states on free atoms' orbitals, made orthogonal by Löwdin's method, and our own script averages over energy, so counts and shares are approximate.", "A shell's centre is the mean energy of the middle 80% of its filled states, over all its element's atoms, and its marks are the means around their 10% and 90% points. Its count includes its share of the bonds, so a formally empty shell has one too.", "What a shell has below the lowest energy that is counted, as in the 2s bands of N, O and F, is left out, so its count can be short.", "Energies are from the valence-band top, and states are counted down to −12 eV. A shell may have gaps between its marks, so its centre is a mean and needn't be a level. Weight in a distant band can pull a mark far out, and the centre too.", "The shares of the highest filled and the lowest empty state are means over any states that are degenerate with them. Those within 0.3 eV can differ, since a flatter band nearby can outweigh that state.", "The rest of the states lies in shells that aren't named, such as most elements' outer s, or in no orbital, as between the atoms.", "The remaining notes are on the crystal's structure and ground state.", "In a crystal of molecules, the gap in r²SCAN+rVV10 was typically 35 to 45% narrower than by G₀W₀ in our tests."], "structure": {"cell": {"a": 5.193, "b": 9.463, "c": 11.692, "alpha": 115.98, "beta": 93.26, "gamma": 99.71}, "sites": [["C", "2i", 0.0537, 0.1247, 0.2887], ["C", "2i", 0.0537, 0.9918, 0.5582], ["C", "2i", 0.0672, 0.7939, 0.0094], ["C", "2i", 0.0826, 0.7357, 0.107], ["C", "2i", 0.0975, 0.6029, 0.2782], ["C", "2i", 0.1352, 0.4337, 0.8052], ["C", "2i", 0.1403, 0.3671, 0.8893], ["C", "2i", 0.143, 0.1212, 0.4118], ["C", "2i", 0.3129, 0.7742, 0.1925], ["C", "2i", 0.3193, 0.709, 0.2776], ["H", "2i", 0.063, 0.5173, 0.6349], ["H", "2i", 0.1034, 0.1099, 0.6427], ["H", "2i", 0.1772, 0.2456, 0.4885], ["H", "2i", 0.1869, 0.1874, 0.159], ["H", "2i", 0.2373, 0.9482, 0.542], ["H", "2i", 0.2756, 0.8816, 0.9046], ["H", "2i", 0.3087, 0.5146, 0.8042], ["H", "2i", 0.3175, 0.3966, 0.9559], ["H", "2i", 0.3358, 0.0883, 0.4049], ["H", "2i", 0.3088, 0.5768, 0.5151], ["H", "2i", 0.464, 0.6679, 0.6553], ["H", "2i", 0.4677, 0.831, 1.003], ["H", "2i", 0.4866, 0.8586, 0.1956], ["H", "2i", 0.4957, 0.7383, 0.3446], ["O", "2i", 0.1158, 0.5393, 0.3602], ["O", "2i", 0.1549, 0.2072, 0.0407], ["O", "2i", 0.1756, 0.9199, 0.7637], ["O", "2i", 0.2497, 0.1824, 0.2428], ["O", "2i", 0.3284, 0.5741, 0.5973], ["N", "2i", 0.2898, 0.8445, 0.9742]], "relaxed_in": "r²SCAN+rVV10", "starting_structure": "a measured one from the Crystallography Open Database"}, "values": {"filled_shells": {"C 2p": {"electrons_per_atom": 2.7, "centre_eV": -4.86, "lower_mark_eV": -9.2, "upper_mark_eV": -1.1}, "H 1s": {"electrons_per_atom": 0.6, "centre_eV": -6.08, "lower_mark_eV": -9.8, "upper_mark_eV": -2.7}, "O 2p": {"electrons_per_atom": 4.7, "centre_eV": -4.1, "lower_mark_eV": -8.5, "upper_mark_eV": -1.2}, "N 2p": {"electrons_per_atom": 4.1, "centre_eV": -5.5, "lower_mark_eV": -9.7, "upper_mark_eV": -1.1}}, "shares_within_0.3_eV_of_the_valence_band_top_percent": {"C 2p": 69, "O 2p": 26, "N 2p": 4, "the rest": 1}, "shares_within_0.3_eV_of_the_conduction_band_bottom_percent": {"C 2p": 71, "O 2p": 14, "N 2p": 9, "H 1s": 1, "the rest": 5}, "shares_of_the_highest_filled_state_percent": {"C 2p": 68, "O 2p": 27, "N 2p": 3, "the rest": 1}, "shares_of_the_lowest_empty_state_percent": {"C 2p": 72, "O 2p": 13, "N 2p": 9, "H 1s": 1, "the rest": 5}}, "ground_state": {"method": "r²SCAN+rVV10", "program": "our DFT code", "energy_above_hull_meV_per_atom": 122, "magnetic_order": "none"}, "notes_on_the_results": {"notes": ["The remaining notes are on the crystal's structure and ground state.", "Its volume ends 7% smaller and its cell's b ends 6% shorter than in the measured structure from which it began. The calculation leaves out thermal and zero-point expansion."]}, "run_times": {"this_property": ["Our DFT code, r²SCAN+rVV10 single point with density of states (60 atoms, 45 k-points, 462-point k-mesh for the density of states): 2.2 min on 16 vCPUs (AMD EPYC)."]}}